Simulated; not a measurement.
{"formula": "Hf3SiO8", "space_group": "I-42m", "property": "electronic permittivity and Born charges", "method": {"name": "HSE06 perturbation theory, with the ions held, on the structure from r²SCAN", "program": "our DFT code", "known_error": "In our tests of HSE06 on 19 crystals without moments, the electronic permittivity was typically 2% from the measured one, and at worst 35% too low."}, "notes": ["The indices and the reflectance, at normal incidence, hold well below the gap and above the vibrations, and the polarisability is by Clausius and Mossotti's relation. A single permittivity is a mean over directions, and the single index and the reflectance follow from the mean electronic permittivity. The principal indices are listed lowest first, and the birefringence is their spread.", "Tensors have x along a and y in the plane of a and b, and a Born tensor is that of the atom at its site's listed position, with a row for each direction of the field. An element's sites are numbered in the structure's order.", "The structure's stability wasn't tested in HSE06.", "The values leave out spin–orbit coupling.", "The remaining notes are on the crystal's structure and ground state.", "The gap in r²SCAN is typically 20 to 30% too narrow, by our tests."], "caution": "The crystal's structure or ground state is in some doubt; see the notes after the results.", "structure": {"cell": {"a": 4.934, "c": 10.405}, "sites": [["Hf", "2a", 0, 0, 0], ["Hf", "4d", 0, 0.5, 0.25], ["Si", "2b", 0, 0, 0.5], ["O", "8i", 0.19, 0.19, 0.1614], ["O", "8i", 0.2026, 0.2026, 0.4162]], "relaxed_in": "r²SCAN", "starting_structure": "an ordered model of a disordered alloy, made by putting other elements into a structure from the Materials Project or the Crystallography Open Database and relaxing it with the learned potential PET-OMat"}, "values": {"electronic_permittivity": 4.13, "refractive_index": 2.03, "principal_refractive_indices": [1.998, 2.05, 2.05], "birefringence": 0.052, "reflectance_below_the_gap": 0.116, "electronic_polarisability_Å3_per_formula_unit": 15.5, "electronic_permittivity_tensor": [[4.2, 0, 0], [0, 4.2, 0], [0, 0, 3.99]], "born_charges_e": [{"site": "Hf1", "mean": 5.1, "tensor": [[4.72, 0, 0], [0, 4.72, 0], [0, 0, 5.86]]}, {"site": "Hf2", "mean": 5.14, "tensor": [[5.53, -0.08, 0], [0.08, 5.53, 0], [0, 0, 4.35]]}, {"site": "Si", "mean": 3.74, "tensor": [[3.87, 0, 0], [0, 3.87, 0], [0, 0, 3.46]]}, {"site": "O1", "mean": -2.53, "tensor": [[-2.61, 0.78, -0.52], [0.78, -2.61, -0.52], [-0.43, -0.43, -2.37]]}, {"site": "O2", "mean": -2.25, "tensor": [[-2.3, -0.41, 0.13], [-0.41, -2.3, 0.13], [0.14, 0.14, -2.14]]}]}, "ground_state": {"method": "r²SCAN", "program": "our DFT code", "energy_above_hull_meV_per_atom": 58, "magnetic_order": "none"}, "repeats": [{"of": "the electrons' response", "report": ["VASP calculated the response to a field from finite fields in HSE06, on the structure from r²SCAN.", "Electronic permittivity ε∞, with the ions held: 4.18 in the plane of a and b and 3.97 along c, with a mean of 4.11. Well below the gap and above the vibrations, the mean gives a refractive index of 2.027, and the birefringence is 0.051, with the lower index for a field along c.", "Born charges in e, as means over directions: Hf1 +5.13 (principal values +4.75, +4.75 and +5.89), Hf2 +5.17 (principal values +4.36, +5.58 and +5.58), Si +3.71, O1 −2.55 (principal values −3.42, −2.84 and −1.38), O2 −2.25 (principal values −2.77, −2.08 and −1.90).", "VASP's response to a field is on a fixed k-mesh, and unlike our DFT code's has no test of its own error. We set its finite fields up to 2.5 times as strong as those from which VASP warns of tunnelling."]}], "notes_on_the_results": {"notes": ["The remaining notes are on the crystal's structure and ground state.", "In a separate calculation of its elastic constants at 0 K, a strain lowered the structure's energy, so it came out mechanically unstable. These values are for it undistorted."]}, "run_times": {"this_property": ["Our DFT code, HSE06 single point (12 atoms, 3×3×3 k-mesh): 10 s on 16 vCPUs (AMD EPYC).", "Our DFT code, HSE06 DFPT permittivity and Born charges with their ground state (12 atoms, 3×3×3 k-mesh, 6×6×6 k-mesh for the field's response in a reduced basis, 3×3×3 k-mesh for the exact exchange in that response): 7.3 min on 16 vCPUs (AMD EPYC).", "Together these used 2.0 vCPU-hours."]}}